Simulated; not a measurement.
{"formula": "BaCa2Zn6", "space_group": "P6/mmm", "property": "electric field gradients and quadrupole couplings", "method": {"name": "r²SCAN", "program": "dft", "known_error": "In our tests on 74 crystals, 83 quadrupole couplings of various elements lay typically 10% from the measured ones, and within 25% four times in five, though small ones can be far off."}, "notes": ["The gradients are for atoms at rest. Vzz is the tensor's principal value of largest size. A coupling is the size of eQVzz/h, for the isotope's tabulated quadrupole moment Q (Stone, IAEA, INDC(NDS)-0833, 2021)."], "caution": "Some of these results are doubtful; see the notes after them.", "values": {"sites": {"Ba": {"Vzz_1e21_V_per_m2": -4.73, "asymmetry": 0.0, "isotope": "137Ba", "quadrupole_coupling_size_MHz": 27.0, "highest_NQR_line_MHz": 13.5}, "Ca": {"Vzz_1e21_V_per_m2": -0.55, "asymmetry": 0.0, "isotope": "43Ca", "quadrupole_coupling_size_MHz": 0.541, "highest_NQR_line_MHz": 0.116}, "Zn": {"Vzz_1e21_V_per_m2": 7.03, "asymmetry": 0.01, "Vzz_axis": "along c", "isotope": "67Zn", "quadrupole_coupling_size_MHz": 20.7, "highest_NQR_line_MHz": 6.22}}}, "structure": {"cell": {"a": 7.798, "c": 4.07}, "sites": [["Ba", "1a", 0, 0, 0], ["Ca", "2c", "1/3", "2/3", 0], ["Zn", "6k", 0.3407, 0, 0.5]], "relaxed_in": "r²SCAN", "starting_structure": "a calculated one from the Alexandria database"}, "ground_state": {"method": "r²SCAN", "program": "dft", "energy_above_hull_meV_per_atom": 58, "magnetic_order": "none"}, "notes_on_the_results": {"notes": ["At Ba and Ca, a coarser mesh of k-points may change the gradient by up to a quarter, or by 0.04 × 10²¹ V/m² where it is small."]}, "run_times": {"this_property": ["r²SCAN single point with electric field gradients (9 atoms, 2,420 k-points): 10 s on 16 vCPUs (AMD EPYC).", "r²SCAN single point with electric field gradients (9 atoms, 1,024 k-points): 47 s on 4 vCPUs (Intel Xeon).", "Together these used 5.8 vCPU-minutes."]}}